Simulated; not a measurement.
{"formula": "Cs2Li2SrBr6", "space_group": "C2/m", "property": "relaxed structure and formation energy", "method": {"name": "r²SCAN+rVV10", "program": "dft"}, "notes": ["The hull is built from a list of measured and predicted phases of these elements, in the same method. Most of those were relaxed by a learned potential and then loosely by DFT, which in a few left the potential's cell as it was.", "A label such as Br1 counts that element's sites, in the structure's order.", "The formation energy is relative to bcc Cs, bcc Li, fcc Sr (ferromagnetic in r²SCAN+rVV10, unlike the real metal; the moments lower that metal by about 8 meV per Sr atom) and solid Br₂.", "Our list of phases has no other structure of this formula, so none was compared.", "The gap of a halide in r²SCAN+rVV10 is typically 25 to 35% too narrow, by our tests."], "values": {"formation_energy_eV_per_atom": -1.989, "energy_above_hull_meV_per_atom": 63, "cohesive_energy_eV_per_atom": 3.41, "band_gap_eV": 4.87, "gap_is_direct": true, "least_direct_gap_eV": 4.87, "density_g_per_cm3": 3.5, "volume_Å3_per_atom": 36.47, "magnetic_order": "none", "dimensions_of_bonding": 3, "is_polar": false, "nearest_neighbours_Å": {"Li–Br": 2.38, "Sr–Br": 3.0, "Cs–Br": 3.62}, "neighbours": {"Cs": "9 Br at 3.62 to 4.17 Å [1 more Br at 4.65 Å]", "Li": "3 Br (1 at 2.38 and 2 at 2.39 Å) [LiBr₃ trigonal plane]", "Sr": "6 Br (2 at 3.00 and 4 at 3.01 Å) [SrBr₆ octahedron, angles 83 to 97°]", "Br1": "1 Li at 2.38 Å, 1 Sr at 3.00 Å and 3 Cs (1 at 3.65 and 2 at 4.14 Å)", "Br2": "1 Li at 2.39 Å, 1 Sr at 3.01 Å and 3 Cs (1 at 3.62, 1 at 3.78 and 1 at 4.17 Å)"}, "shortest_distances_of_other_pairs_Å": {"Li–Li": 3.5}, "lowest_mixture_of_other_formulas": [{"formula": "Cs3Li2Br5", "space_group": "Imm2", "share_of_atoms": 0.455, "formation_energy_eV_per_atom": -1.931, "structure_is_from": "the Materials Project"}, {"formula": "CsSr2Br5", "space_group": "P2_1/c", "share_of_atoms": 0.364, "formation_energy_eV_per_atom": -2.363, "structure_is_by_analogy": true}, {"formula": "LiBr", "space_group": "Fm-3m", "share_of_atoms": 0.182, "formation_energy_eV_per_atom": -1.736, "structure_is_from": "the Materials Project"}], "energy_above_that_mixture_meV_per_atom": 63}, "structure": {"cell": {"a": 13.774, "b": 7.915, "c": 8.275, "beta": 117.2}, "sites": [["Cs", "4i", 0.2195, 0, 0.6883], ["Li", "4i", 0.4366, 0, 0.2623], ["Sr", "2a", 0, 0, 0], ["Br", "4i", 0.2437, 0, 0.1463], ["Br", "8j", 0.0432, 0.2512, 0.2989]], "relaxed_in": "r²SCAN+rVV10", "before_relaxation": {"source": "a calculated one from the Alexandria database", "space_group": "C2/m", "cell": {"a": 13.754, "b": 8.146, "c": 8.813, "beta": 116.53}, "sites": [["Cs", "4i", 0.2073, 0, 0.6733], ["Li", "4i", 0.4404, 0, 0.235], ["Sr", "2a", 0, 0, 0], ["Br", "4i", 0.2438, 0, 0.1104], ["Br", "8j", 0.0465, 0.2485, 0.2871]]}}, "notes_on_the_results": {"notes": ["DFT reaches this structure both by itself and after a learned potential has taken the relaxation's first steps. No distortion of lower symmetry was looked for, except any that an order of spins or orbitals brings, so the crystal may be unstable against one.", "Through its 3 Br, Li shares corners with 3 Sr. Through its 6 Br, Sr shares corners with 6 Li. That count leaves out Cs.", "No moments survive from a start with parallel spins.", "The band gap is direct, at Γ. The valence bands are as high at the zone-boundary point k = (1, 0, 0), to within 0.01 eV. Here k is in the reciprocal axes of the conventional cell."], "on_the_method": {"known_error": "On compounds with a large volume per atom in our tests, it missed measured formation enthalpies by 0.06 eV per atom and volumes by 1.7% on average. Its competing phases and elements may have used any of our builds. Put on one zero, their energies agreed within 0.13 meV per atom in nine of ten, but about one magnetic run in fifty ended in another state."}}, "run_times": {"relaxation_and_ground_state": ["The learned potential PET-MAD, first guess at the structure, which DFT may not use (11 atoms): 18 s on 4 vCPUs (AMD EPYC).", "r²SCAN+rVV10 single point, 2 runs (11 atoms, spin-polarised): 18 s (24 k-points) and 19 s (3×3×3 k-mesh) on 4 vCPUs (Intel Xeon).", "r²SCAN+rVV10 relaxation, 2 runs (11 atoms): 12 s (3×3×3 k-mesh, 7 steps) and 12 s (120 k-points, 2 steps) on 16 vCPUs (Intel Xeon).", "r²SCAN+rVV10 relaxation, 2 runs (11 atoms, 16 k-points): 11 s (2 steps) and 26 s (5 steps) on 4 vCPUs (Intel Xeon).", "r²SCAN+rVV10 single point with band energies (11 atoms, 3×3×3 k-mesh, bands at 76 k-points): 14 s on 16 vCPUs (Intel Xeon).", "r²SCAN+rVV10 single point with band energies (11 atoms, 3×3×3 k-mesh, bands at 20 k-points): 16 s on 4 vCPUs (Intel Xeon).", "Together these used 17 vCPU-minutes."]}}